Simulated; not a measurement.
{"formula": "ScSb", "space_group": "Fm-3m", "property": "relaxed structure and formation energy", "method": {"name": "r²SCAN+rVV10", "program": "dft", "known_error": "On compounds with a large volume per atom in our tests, it missed measured formation enthalpies by 0.06 eV per atom and volumes by 1.7% on average."}, "notes": ["A learned potential took the relaxation's first steps, and DFT finished it. No distortion of lower symmetry was looked for, except any that an order of spins or orbitals brings, so the crystal may be unstable against one.", "The values with spin–orbit coupling rest on a further run, with no atom moved. All the others leave it out.", "The hull is built from a list of measured and predicted phases of these elements, in the same method. Most of those were relaxed by a learned potential and then loosely by DFT, which in a few left the potential's cell as it was.", "In our tests the cohesive energies of 22 transition metals missed by 0.4 eV per atom on average, and a compound carries its elements' errors in proportion.", "The states at the Fermi level are averaged over about 0.1 eV.", "Our list of phases has no other structure of this formula, so none was compared."], "structure": {"cell": {"a": 5.86}, "sites": [["Sc", "4a", 0, 0, 0], ["Sb", "4b", 0.5, 0.5, 0.5]], "relaxed_in": "r²SCAN+rVV10", "before_relaxation": {"source": "a measured one from the Crystallography Open Database", "space_group": "Fm-3m", "cell": {"a": 5.852}, "sites": [["Sc", "4a", 0, 0, 0], ["Sb", "4b", 0.5, 0.5, 0.5]]}}, "values": {"formation_energy_eV_per_atom": -1.13, "energy_above_hull_meV_per_atom": 0, "cohesive_energy_eV_per_atom": 4.64, "band_gap_eV": 0.0, "states_at_fermi_level_per_eV_per_atom": 0.15, "unenhanced_sommerfeld_coefficient_mJ_per_K2_per_mol_of_atoms": 0.34, "density_g_per_cm3": 5.5, "volume_Å3_per_atom": 25.15, "magnetic_order": "none", "formation_energy_with_spin_orbit_eV_per_atom": -1.132, "band_gap_with_spin_orbit_eV": 0.0, "states_at_fermi_level_with_spin_orbit_per_eV_per_atom": 0.15, "dimensions_of_bonding": 3, "is_polar": false, "nearest_neighbours_Å": {"Sc–Sb": 2.93}, "neighbours": {"Sc": "6 Sb at 2.93 Å [octahedron]", "Sb": "6 Sc at 2.93 Å [octahedron]"}, "lowest_mixture_of_other_formulas": [{"formula": "Sc4Sb3", "space_group": "I-43d", "share_of_atoms": 0.7, "formation_energy_eV_per_atom": -1.038, "structure_is_by_analogy": true}, {"formula": "ScSb2", "space_group": "Pnma", "share_of_atoms": 0.3, "formation_energy_eV_per_atom": -0.685, "structure_is_from": "Alexandria"}], "energy_above_that_mixture_meV_per_atom": -198}, "measured": ["Measured at an unlisted temperature: a = 5.852 Å (Acta Chemica Scandinavica A 31, 514, 1977; COD 1527139). The relaxed volume is 0.4% larger.", "The measured enthalpy of formation is −1.161 ± 0.032 eV per atom, at 298 K, by direct synthesis calorimetry, taken here to be of the form with space group Fm-3m (Meschel and Nash, Journal of Alloys and Compounds, 2020).", "The measured bulk modulus is about 58 GPa, at room temperature, by x-ray diffraction under pressure, on a powder (Hayashi et al., Solid State Communications, 2003).", "A measured enthalpy of formation is usually for about 298 K, and from the elements in their standard states. It includes zero-point motion and the heat that the compound and its elements take up from 0 K, which a calculated formation energy leaves out.", "Measured: cohesive energy 774 kJ/mol, or 4.01 eV per atom (heats of formation).", "Measured: cohesive energy 774 kJ/mol (heats of formation).", "Measured: formation enthalpy -224 kJ/mol (298 K, direct synthesis calorimetry).", "Measured: formation enthalpy -224 kJ/mol, or -1.161 eV/atom (298 K, direct synthesis calorimetry).", "Measured: volume 24.87 Å³/atom (diffraction).", "Measured: volume 25.14 Å³/atom (diffraction).", "Measured: volume 25.05 Å³/atom (diffraction)."], "notes_on_the_results": {"notes": ["The formation energy is relative to hcp Sc (ferromagnetic in r²SCAN+rVV10, unlike the real metal; the moments lower it by about 40 meV per atom) and rhombohedral Sb.", "The relaxed crystal is itself among the listed phases, one from the Materials Project, and the Materials Project or the COD lists a sample in its space group.", "No lower state came from starting with parallel spins.", "Its electrons could fill whole bands, but these overlap the next by at least 1.29 eV."]}, "run_times": {"relaxation_and_ground_state": ["r²SCAN+rVV10 single point, 4 runs (2 atoms): from 2 s to 7 s (both of those: 10×10×10 k-mesh, spin-polarised, light settings) on 4 vCPUs, summing to 15 s.", "r²SCAN+rVV10 relaxation, 2 runs (2 atoms): 10 s (12×12×12 k-mesh, 5 steps) and 11 s (16×16×16 k-mesh, 4 steps) on 4 vCPUs (Intel Xeon 6975P-C).", "r²SCAN+rVV10 single point with band energies (2 atoms, 1,024 k-points, bands at 145 k-points): 12 s on 4 vCPUs (Intel Xeon Platinum 8259CL).", "r²SCAN+rVV10 single point with density of states (2 atoms, 14×14×14 k-mesh): 3 s on 4 vCPUs (AMD EPYC).", "r²SCAN+rVV10+SOC single point with density of states (2 atoms, 14×14×14 k-mesh): 5 s on 16 vCPUs (AMD EPYC).", "Together these used 4.7 vCPU-minutes."]}}